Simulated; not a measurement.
{"formula": "CrGeOS", "space_group": "Amm2", "property": "orbital make-up of the electronic states", "method": {"name": "r²SCAN+rVV10, with Löwdin's projections of the states", "program": "our DFT code", "known_error": "In our tests on 61 crystals, our DFT code and VASP agreed within 0.05 eV on a centre and 1 point on a share nine times in ten, but another choice of orbitals often changes a share by 10 to 60% of itself, and typically moves a centre by 0.1 eV, or by 0.3 for an early metal's d and 0.7 for a metal's p."}, "notes": ["Our DFT code projects the states on free atoms' orbitals, made orthogonal by Löwdin's method, and our own script averages over energy, so counts and shares are approximate.", "A shell's centre is the mean energy of the middle 80% of its filled states, over all its element's atoms, and its marks are the means around their 10% and 90% points. Its count includes its share of the bonds, so a formally empty shell has one too.", "What a shell has below the lowest energy that is counted, as in the 2s bands of N, O and F, is left out, so its count can be short.", "Energies are from the Fermi level, and states are counted down to −12 eV, or −17 for Ge 4s. A shell may have gaps between its marks, so its centre is a mean and needn't be a level. Weight in a distant band can pull a mark far out, and the centre too.", "Densities of states are of both spins, and are converged to about 5%, except beside narrow peaks and in dips. Those at the Fermi level are averaged over about 0.1 eV, so beside a steep edge they take in its tail.", "The rest of the states lies in shells that aren't named, such as most elements' outer s, or in no orbital, as between the atoms. Most metals' empty p shells aren't projected on, so their neighbours' counts and shares take in part of that weight.", "The remaining notes are on the crystal's structure and ground state.", "Without a U, r²SCAN+rVV10 can turn an insulating sulfide or selenide with moments into a metal, as r²SCAN did GaV₄S₈ in our tests, though most such metals had no gap in HSE06 either.", "r²SCAN+rVV10 can give a metal moments that are too large, or that the real one lacks, and can choose the wrong order."], "caution": "The crystal's structure or ground state is in some doubt; see the notes after the results.", "values": {"filled_shells": {"Cr 3d": {"electrons_per_atom": 4.5, "centre_eV": -2.68, "lower_mark_eV": -5.9, "upper_mark_eV": -0.7}, "Ge 4s": {"electrons_per_atom": 1.5, "centre_eV": -7.26, "lower_mark_eV": -10.1, "upper_mark_eV": -2.5}, "Ge 4p": {"electrons_per_atom": 1.9, "centre_eV": -3.38, "lower_mark_eV": -7.5, "upper_mark_eV": -0.5}, "O 2p": {"electrons_per_atom": 4.9, "centre_eV": -5.02, "lower_mark_eV": -8.2, "upper_mark_eV": -2.2}, "S 3p": {"electrons_per_atom": 4.4, "centre_eV": -4.07, "lower_mark_eV": -6.5, "upper_mark_eV": -1.4}}, "states_at_the_fermi_level_per_eV_per_atom": 0.21, "mean_states_per_eV_per_atom_in_ranges_from_the_fermi_level": {"−1.5 to 0 eV": 0.5, "−0.3 to 0 eV": 0.28, "0 to 0.3 eV": 0.18, "0 to 1.5 eV": 0.33}, "shares_at_the_fermi_level_percent": {"Ge 4p": 44, "Cr 3d": 27, "S 3p": 11, "O 2p": 10, "Ge 4s": 5, "the rest": 3}, "states_at_the_fermi_level_per_eV_per_atom_of_its_element": {"Cr 3d": 0.23, "Ge 4s": 0.038, "Ge 4p": 0.37, "O 2p": 0.084, "S 3p": 0.094}}, "structure": {"cell": {"a": 2.843, "b": 3.004, "c": 15.08}, "sites": [["Cr", "2a", 0, 0, 0], ["Ge", "2b", 0.5, 0, 0.2107], ["O", "2b", 0.5, 0, 0.089], ["S", "2b", 0.5, 0, 0.4207]], "relaxed_in": "r²SCAN+rVV10", "starting_structure": "a calculated one from the Alexandria database"}, "ground_state": {"method": "r²SCAN+rVV10", "program": "our DFT code", "energy_above_hull_meV_per_atom": 458, "magnetic_order": "antiferromagnetic"}, "notes_on_the_results": {"notes": ["Within 1.5 eV of the Fermi level the density of states, per eV and atom and averaged over about 0.1 eV, is highest (0.80) at −0.85 eV. It stays above half of that from −1.83 to −0.58 eV, which reaches beyond those 1.5 eV. Within 1.5 eV of the Fermi level it is lowest (0.17) at +0.15 eV.", "The remaining notes are on the crystal's structure and ground state.", "Another structure of this formula, one from Alexandria in space group Cm, lies 71 meV per atom below the crystal.", "In its magnetic order, a distortion strains the crystal by up to 0.6% and shifts atoms by up to 0.03 Å, which is averaged out in the structure that is given."]}, "run_times": {"this_property": ["Our DFT code, r²SCAN+rVV10 single point with density of states (8 atoms, 405 k-points, 2,304-point k-mesh for the density of states, spin-polarised): 51 s on 16 vCPUs (AMD EPYC)."]}}